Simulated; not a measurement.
{"material": "a partly or wholly ordered cell of Zr₆₇Y₃₃", "nominal_atomic_percent": {"Y": 33.0, "Zr": 67.0}, "how_its_cells_were_made": "The learned potential PET-MAD-S 1.6 cooled 6 melts of about 100 atoms (starting temperature 1700 to 2000 K) at 14 to 46 K/ps, with its pressure corrected to DFT's, to 45% of their starting temperature, and then to 300 K in a few ps. VASP, in r²SCAN at one k-point, without spin, then relaxed each glass's atoms and volume at 0 K. So fast a quench leaves more disorder than a real glass has, and the composition may really crystallise or unmix.", "caution": "Some of these results are doubtful; see the notes after them.", "cell": "Number 6 of 6.", "atoms_in_the_cell": {"Y": 34, "Zr": 69}, "structure": {"method": "A learned potential's quench, relaxed in r²SCAN by VASP.", "cubic_cell_side_angstrom": 13.92, "positions_angstrom": {"Y": [[8.54, 13.36, 1.74], [5.38, 8.34, 1.05], [11.6, 12.05, 1.26], [6.09, 5.09, 0.3], [10.32, 4.54, 7.78], [8.67, 10.45, 6.89], [2.42, 9.42, 2.2], [5.83, 6.5, 3.68], [9.95, 13.09, 8.99], [6.59, 12.82, 10.14], [3.56, 2.97, 0.31], [5.82, 2.35, 8.68], [3.67, 11.25, 13.64], [0.78, 2.64, 12.28], [7.59, 5.15, 9.74], [1.56, 11.05, 8.24], [10.92, 8.17, 5.98], [12.4, 11.6, 6.53], [13.59, 0.91, 1.15], [7.53, 1.33, 4.17], [0.54, 10.14, 11.34], [12.77, 5.43, 5.36], [13.46, 10.18, 3.64], [2.46, 8.14, 12.94], [11.9, 2.02, 10.21], [6.96, 7.3, 6.7], [5.17, 10.86, 7.59], [8.54, 1.9, 10.76], [6.56, 10.19, 12.31], [4.18, 12.86, 4.68], [2.63, 3.13, 9.46], [9.15, 9.92, 0.63], [11.39, 4.94, 2.47], [5.04, 3.52, 3.27]], "Zr": [[10.94, 5.12, 10.99], [13.28, 8.97, 0.43], [6.82, 8.37, 9.66], [2.1, 2.39, 6.46], [1.61, 12.57, 2.77], [4.94, 9.52, 4.44], [12.31, 7.7, 11.43], [8.01, 8.91, 3.79], [13.49, 3.46, 7.83], [10.02, 11.03, 3.8], [2.3, 10.27, 5.39], [8.84, 5.77, 4.32], [4.39, 6.09, 9.25], [4.99, 1.75, 5.85], [0.6, 3.86, 1.74], [3.99, 9.19, 10.27], [6.1, 11.22, 1.97], [6.23, 13.16, 13.33], [4.02, 0.9, 11.56], [1.68, 5.59, 7.43], [1.21, 13.58, 11.57], [3.58, 13.86, 8.09], [2.6, 0.11, 0.36], [9.0, 10.26, 10.09], [1.88, 4.51, 4.33], [5.2, 0.41, 1.93], [12.01, 9.75, 8.99], [0.16, 5.88, 13.46], [0.67, 0.67, 8.72], [3.63, 8.01, 7.18], [6.98, 2.04, 13.74], [12.88, 12.39, 9.83], [13.54, 2.32, 4.41], [11.91, 3.61, 13.56], [10.25, 2.93, 5.06], [1.61, 7.57, 9.69], [0.13, 5.09, 10.4], [12.13, 0.97, 6.86], [7.16, 11.9, 4.56], [0.32, 8.23, 6.29], [10.99, 1.65, 2.61], [2.71, 7.29, 4.5], [3.43, 12.0, 10.62], [8.61, 3.56, 1.96], [12.77, 6.87, 8.46], [9.81, 13.59, 5.23], [10.02, 1.44, 13.66], [12.6, 13.43, 4.01], [0.12, 6.95, 2.71], [2.4, 1.52, 3.3], [11.33, 10.43, 12.07], [5.59, 7.01, 11.86], [7.19, 3.94, 6.08], [6.97, 13.49, 7.0], [12.21, 13.65, 12.42], [5.33, 3.67, 11.49], [11.02, 8.31, 2.77], [0.46, 11.82, 0.05], [11.03, 7.0, 0.02], [8.5, 6.86, 1.35], [8.89, 4.46, 12.98], [2.91, 5.28, 11.96], [2.83, 6.05, 1.55], [1.15, 13.56, 5.72], [8.91, 1.71, 7.28], [4.34, 4.81, 6.36], [9.96, 7.52, 9.23], [9.2, 12.63, 12.31], [8.75, 7.55, 12.05]]}}, "density": {"method": "The volume that VASP's r²SCAN gave after the learned potential's quench.", "known_error": "Against 31 measured amorphous metals it was 3% high on average, and its root-mean-square error in a change was 9%.", "g_per_cm3": 5.74}, "resistivity": {"method": "Calculated by the Kubo–Greenwood formula, in r²SCAN without spin, by our plane-wave PAW DFT code, at 500 eV on a shifted 3×3×3 mesh. The formula's delta function is broadened to a half-width of 0.1 eV at 1/e of its height. The conductivity is averaged over the axes. The structure is VASP's relaxed one, with no thermal motion, so the temperature enters only by the Fermi function. Spin–orbit coupling, localisation beyond the cell, and a real sample's impurities, voids and surfaces are left out.", "known_error": "It narrowly missed our bar on 93 measured amorphous metals with under 40% of Mn, Fe and Co. It was about 10% low on average, and the root-mean-square error of the logarithm was 26% (32% among films), against 53% for one constant. By a split made afterwards, the 71 that are based on transition metals give 21% against 28%, with 83% of clearly different pairs in the right order, where our bar is 85%. All ten that measure over 300 µΩ cm came out at 0.4 to 0.7 of that. Only one of the 93 held nitrogen, and none was a boride or phosphide of an early transition metal.", "at_300_k_microohm_cm": 186.0, "at_other_broadenings_microohm_cm": {"0.05 eV": 191.0, "0.2 eV": 181.0, "0.4 eV": 171.0}, "notes_on_the_results": {"cautions": ["Among the checked alloys that were calculated at 100 to 200 µΩ cm, one constant did as well as this method (22%), so a small difference from another such alloy may not be real."]}}, "density_of_states": {"method": "Our sums over the same levels, in r²SCAN without spin, by our plane-wave PAW DFT code, each broadened by exp(−x²/s²) with s = 0.15 eV, and counting both spins.", "known_error": "It wasn't checked against measurements. A measured Sommerfeld coefficient is larger than the bare one, by the electrons' coupling to vibrations and spins.", "at_the_fermi_level_per_ev_and_atom": 1.2}, "notes_on_the_results": {"caution": ["This cell is ordered, wholly or in part, by the strength of its Bragg reflections. So its values needn't be a glass's, and the glass's means leave it out."]}, "run_times": ["r²SCAN ground state and Kubo–Greenwood sums in our DFT code (103 atoms): 509 s on 16 vCPUs (AMD EPYC)."]}